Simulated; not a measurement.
{"step": "Ti(NH)Br* + H* → Ti(NH)* + HBr*", "face": "TiN(100)", "about": "Part of a network of reactions for the thermal atomic layer deposition of TiN on itself. The slab was cut from the crystal at rev-vdW-DF2's lattice (a = 4.230 Å), and is 6.4 Å thick, with its lowest 50% of atoms held and N and Ti outermost. In rev-vdW-DF2 it had the lowest surface energy of 6 endings with the film's own formula, of 6 low-index faces that aren't polar, each in its smallest cell. In rev-vdW-DF2's tests of this slab with Cl, CO and an adatom, a finer k-mesh than the energies' moved an energy of adsorption by up to 0.03 eV (1.4%), a wider cell (where the site was the same) by 0.010 eV (0.5%), and more held layers by 0.12 eV (6.2%), where the percentages are of those energies' mean size. Its low work function can bring the program's warning of density in the vacuum, but 7.5 Å more vacuum moved the energies of NH₃, NH₂ and Br by under 0.001 eV (0.1% of their binding). Vibrations are taken on a rigid slab, so by the reduced mass the stretch of a bond to one of its N, other than H's, can be a quarter or more too low.", "method": "Plane-wave PAW DFT in our DFT code. rev-vdW-DF2 made the structures and vibrations, from starts that learned potentials proposed, and r²SCAN+rVV10, optB88-vdW and RPBE are single points on those structures. optB88-vdW is close kin to rev-vdW-DF2, so their agreement shows little, and RPBE has no dispersion, so it binds large fragments too weakly. A star marks what is adsorbed. Each fragment is alone in its cell on a clean face, where a film that grows is crowded and rough. Energies are electronic, with no zero-point energy unless they say so. The slab is Ti48N48, with its lowest 48 atoms held, in a cell of 1.07 nm² by 25 Å, with a dipole correction. Its k-mesh is 2×2 shifted for structures and 3×3 for energies, which are extrapolated from a Gaussian smearing of 0.2 eV. Each energy had a search for lower electronic states. rev-vdW-DF2's also tested for a magnet, and the other methods have spin only where it found one. Wavenumbers are with the slab held still, so by the reduced mass the stretch of a bond to one of its atoms is too low, by up to about half where that atom is much the lighter. Reactants and products are each at their lowest found, and apart, from runs that aren't among those timed here. Atoms count as bonded within 1.22 times the sum of their covalent radii plus 0.1 Å, and hollows of different stacking aren't told apart.", "search": "The learned potential PET-MAD began 36 scans and 80 guesses with the bonds half made, and refined the lowest. Another learned potential climbed from 32 copies of the lowest tops. DFT tried 1 of the lowest paths, and a lower one may exist. Moves between sites and conformers are taken to be faster than the step. One calculator jumped between all these structures, which is the likely cause of any warning on its trajectory's energy.", "known_errors": ["Against 15 barriers of small molecules on Ru, Rh, Ir and NiAl, derived from measurements (three are those of functionals that match molecular beams, one of them RPBE), the mean absolute error was 0.41 eV (46% of the mean size) in rev-vdW-DF2, 0.50 (55%) in r²SCAN+rVV10, 0.35 (39%) in optB88-vdW and 0.16 (18%) in RPBE. On average rev-vdW-DF2 put the 7 from the gas 0.56 eV (77%) too low, the 5 splittings on the surface 0.29 eV (31%) too low and the 3 recombinations 0.28 eV (22%) too high. In rev-vdW-DF2, 29 differences between them of over 0.2 eV (0.87 on average) were 58% off, and 86% had the right sign. So rev-vdW-DF2 missed our pass mark (0.2 eV and 25%, with differences under 50% off and 85% right in sign). RPBE met it. Trends between faces are barely tested. No measured case had a halogen, a precursor or a large ligand, or was on Mo or a silicide.", "In all 26 whole reactions that were checked against tabulated enthalpies (of metal halides, carbonyls and RuO₄), all four methods put the way from the gaseous precursor to the film too far uphill, by a mean 1.6 to 1.9 eV a molecule (47% to 57% of the mean size). Their spread doesn't show this error, and how it's shared among the steps is unknown.", "A random 162 steps were searched again on PET-MAD alone, about three times as hard and from another seed. In rev-vdW-DF2 its top was over 0.1 eV lower (about 14% of a typical barrier) in 24, and that much higher in 11. Only 10 of the lower ones were converged saddles that lead to the products, and those were at most 0.5 eV lower.", "As a test of the program alone, VASP made r²SCAN+rVV10 single points on the same structures for 1099 steps of smaller fragments without spin. Its barriers differed from our DFT code's by a mean 0.004 eV (0.6% of their mean size), and by at most 0.03."], "outcome": "On the lowest proposed path DFT couldn't converge this step's saddle, so the barrier is only an estimate, which may be too high or too low. The top is no stationary point: DFT relaxed it with its reacting coordinates held where PET-MAD's path was highest, and with springs on any other bond within the adsorbate that was about to part. ", "in_rev-vdW-DF2": {"apart": {"Ti(NH)Br*": "Ti to 1 N and 4 Ti; Br to 1 Ti; N to 1 Ti", "H*": "H to 1 Ti", "Ti(NH)*": "Ti to 1 N and 4 Ti; N to 1 Ti"}, "at_the_top": {"bonds_to_the_slab_Å": {"Ti1–N(s)": [1.91], "Ti1–Ti(s)": [2.82, 2.98, 3.0, 3.09], "N3–Ti(s)": [2.07]}, "own_bonds_Å": {"Ti1–N3": 1.8, "N3–H4": 1.02, "Br2–H5": 1.44}, "bader_charge_e": -0.01, "bader_charges_e": {"Ti1": 1.04, "Br2": -0.17, "N3": -1.34, "H4": 0.36, "H5": 0.09}, "work_function_eV": {"clean": 3.17, "with_it": 2.92}, "d_band_centre_of_the_bonded_atoms_when_clean_eV": 0.79, "largest_move_of_a_slab_atom_Å": 0.21, "wavenumbers_cm-1": "25i 18i 43 81 133 138 182 186 216 290 323 461 743 2405 3435", "structure_Å": "Ti1 0.00 0.00 1.94; Br2 0.87 -3.94 3.05; N3 -0.35 1.76 2.09; H4 -0.54 2.53 2.74; H5 0.89 -3.92 4.49; Ti(s) -0.39 2.05 0.04; Ti(s) 2.19 0.34 -0.08; Ti(s) -2.12 -0.53 -0.08; Ti(s) 0.47 -2.24 -0.14; N(s) 0.03 -0.10 0.03"}}, "notes": ["HBr* has no energy, as it relaxed to Br* + H*."], "doubts": ["Some of these results are doubtful; see the notes after them."], "notes_on_the_results": {"doubts": ["No minimum was found for HBr on this face, so the barrier leaves out the products. With HBr as a gas they lie 2.94 eV above the reactants in rev-vdW-DF2, and 0.27 eV above this top, so freeing it takes at least that much more."]}, "run_times": ["a search for a fragment's poses with the learned potential PET-MAD (100 atoms): 329 s on 16 vCPUs (AMD EPYC).", "a search for a step's saddles with the learned potential PET-MAD (101 atoms): 2,744 s on 16 vCPUs (Intel Xeon).", "rev-vdW-DF2 search for a saddle and its ends in our DFT code, with the learned potential PET-MAD choosing the steps, 2 runs (101 atoms): 608 to 669 s each on 16 vCPUs (AMD EPYC).", "rev-vdW-DF2 relaxation of a slab in our DFT code (96 atoms): 72 s on 16 vCPUs (Intel Xeon).", "rev-vdW-DF2 single point on a slab in our DFT code, with a search for lower electronic states, 3 runs (96 to 101 atoms): 53 to 1,171 s each on 16 vCPUs (AMD EPYC, Intel Xeon).", "r²SCAN+rVV10 single point on a slab in our DFT code, with a search for lower electronic states, 2 runs (96 to 101 atoms): 141 to 165 s each on 16 vCPUs (AMD EPYC).", "optB88-vdW single point on a slab in our DFT code, with a search for lower electronic states, 2 runs (96 to 101 atoms): 53 s each on 16 vCPUs (AMD EPYC).", "RPBE single point on a slab in our DFT code, with a search for lower electronic states, 2 runs (96 to 101 atoms): 57 to 125 s each on 16 vCPUs (AMD EPYC, Intel Xeon).", "searches for saddles and their ends with a learned potential, and not DFT (101 atoms): 23 s on one shared H100.", "rev-vdW-DF2 force constants of an adsorbate by finite differences in our DFT code (101 atoms): 386 s on 16 vCPUs (AMD EPYC)."]}